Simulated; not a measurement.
{"formula": "Zn3P2S8", "space_group": "P-4n2", "property": "the gap's shift by zero-point motion and by warming, and its slope", "method": {"name": "the gap with temperature, starting from the crystal as relaxed in r²SCAN", "program": "VASP 6.6.1; our DFT code; the learned potential PET-OMAD", "settings": {"functional": "r2SCAN"}, "run_in": "r²SCAN", "in_general": "Second-order perturbation theory (Allen, Heine and Cardona, non-adiabatic) shifts the ground state's band edges by PBEsol's or r²SCAN's harmonic phonons, corrected for long polar waves. Thermal expansion comes from a learned potential, which relaxes the crystal itself, and its effect from the ground state's method. Anharmonicity, spin–orbit coupling and excitons are omitted. PBE's zero-point shifts mostly lie within 25% of measured ones (Miglio and others, 2020), and slopes are usually too gentle. A run that names no functional takes r²SCAN where the tool allows that for the crystal, and otherwise PBEsol. In our tests on 15 crystals, r²SCAN's zero-point shifts were 40% over measured ones at the median. PBEsol's shifts are ABINIT's or Quantum ESPRESSO 7.5's, with our own pseudopotentials. r²SCAN's are VASP's, from displaced supercells. Our scripts join the sums and work out α, the expansion, supercells' force constants and, outside ABINIT, the longest waves."}, "caution": "Some of these results are doubtful; see the notes after them.", "values": {"zero-point_shift_of_the_gap_with_r²SCAN's_phonons_in_meV": null, "shift_of_the_gap_at_300_K_from_the_static_crystal's_with_r²SCAN's_phonons_in_meV": null, "change_of_the_gap_with_temperature_near_300_K_with_r²SCAN's_phonons_in_meV/K": null, "change_of_the_gap_with_temperature_near_300_K_at_a_fixed_lattice_with_r²SCAN's_phonons_in_meV/K": -0.843, "zero-point_shift_of_the_gap_at_a_fixed_lattice_with_r²SCAN's_phonons_in_meV": -211, "shift_of_the_gap_at_300_K_at_a_fixed_lattice_with_r²SCAN's_phonons_in_meV": -377, "band_gap_at_300_K_with_r²SCAN's_phonons_in_eV": null, "Fröhlich_coupling_α_of_the_more_strongly_coupled_carrier_with_r²SCAN's_phonons": 1.8}, "structure": {"cell": {"a": 7.833, "c": 9.096}, "sites": [["Zn", "2a", 0, 0, 0], ["Zn", "4h", 0, 0.5, 0.0154], ["P", "4f", 0.2423, 0.2577, 0.25], ["S", "8i", 0.0235, 0.7485, 0.8622], ["S", "8i", 0.0312, 0.237, 0.3749]], "relaxed_in": "r²SCAN", "starting_structure": "a measured one from the Crystallography Open Database"}, "notes_on_the_results": {"notes": ["The gap with temperature, by the non-adiabatic theory of Allen, Heine and Cardona in VASP, with r²SCAN's electrons and harmonic phonons in the ground state's own cell. Between the ground state's band edges this calculation has a gap of 2.76 eV.", "At a fixed lattice, zero-point motion moves the valence edge (at Γ) by +85 meV and the conduction edge (at Γ) by −126, and so the gap by −211. At 300 K these are +157, −219 and −377 meV.", "For comparison, the long-range field of polar phonons alone would bind a hole by 53 meV (α = 1.7, with ⟨√m⟩² = 1.1 electron masses), and an electron by 58 meV (α = 1.8, with ⟨√m⟩² = 1.3 electron masses). That is Fröhlich's αħω, with ε∞ = 5.2, ε₀ = 8.4 and a mean polar phonon of 31 meV. The Born charges and ε∞ are by perturbation theory in our DFT code, with r²SCAN.", "The phonons' mean energy is 32 meV. The atoms' root mean square displacements along one axis at 0 and 300 K are, in pm: P 4.6 and 8.9; S 5.4 and 10.7; Zn 4.9 and 11.1.", "The thermal expansion is left out, since in the learned potential PET-OMAD, which relaxes the structure in place of DFT, some modes change so steeply with strain that the approximation fails by 300 K, as it does near a soft mode or in a very anharmonic crystal. Taken at face value it gives a mean linear coefficient of 34.9 × 10⁻⁶/K.", "Without the expansion there are no totals. At a fixed lattice, the gap changes by −0.843 meV/K near 300 K.", "The phonons were calculated in one supercell, of 52 atoms and with one wave vector for its electrons, and interpolated to a mesh of 10×10×8, with a correction for longer polar waves. Halving that mesh moves the shifts at 0 and 300 K by 13 and 4 meV, and the slope by 0.07 meV/K. The sum's broadening, of 20 meV, makes the polar phonons' part of the slope a tenth or two too steep. The interpolation has the atoms' dipoles but not their quadrupoles, which overstates the piezoelectric coupling to sound, and can steepen the gap's fall by a few hundredths of a meV/K."]}, "run_times": {"this_calculation": ["Our DFT code, r²SCAN single point (26 atoms, 36 k-points): 20 s on 4 vCPUs (AMD EPYC).", "Our DFT code, r²SCAN DFPT permittivity and Born charges with their ground state (26 atoms, 36 k-points, further k-points of its own for the field's response): 21 s on 16 vCPUs (AMD EPYC).", "The learned potential PET-OMAD, relaxation, and quasi-harmonic phonons in supercells (26-atom unit cell): 4.4 min on 4 vCPUs (AMD EPYC)."]}}